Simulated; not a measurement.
{"formula": "Ag8In2Sn", "space_group": "C2/m", "property": "Bader charges", "method": {"name": "r²SCAN, with Bader's analysis of the density", "program": "our DFT code", "known_error": "In our tests on over 100 crystals, our DFT code's and VASP's mean charges of an element differed by 0.01 e in the median, and by about 0.3 e at most, in perchlorates, where our DFT code's match a calculation with all the electrons."}, "notes": ["Sites are numbered by element in the order of the structure's list, and are given only where an element's atoms differ by 0.05 e or more.", "A Bader charge is not an oxidation state: in a salt it's usually smaller, and in an alloy it also counts how the atoms share the space.", "Our own script averages the atoms' charges, and gives any maximum of the density on a bond between two like atoms of a non-metal or metalloid to those atoms.", "Electrons between the atoms, as in an electride, count as an atom's unless the density has a maximum there.", "The values leave out spin–orbit coupling.", "The remaining notes are on the crystal's structure and ground state.", "r²SCAN puts grey tin, the reference for Sn, about 0.1 eV per atom too far below white tin, the metal (against the real difference in Mehl et al., arXiv:2010.07168). So a metal's formation energy can be about 0.1 eV too high for each Sn atom, as our fit to measured intermetallics also finds, with a wide scatter. That changes its energy above the hull only where elemental Sn is a competing phase."], "structure": {"cell": {"a": 15.023, "b": 4.277, "c": 6.672, "beta": 106.3}, "sites": [["Ag", "4i", 0.0895, 0, 0.454], ["Ag", "4i", 0.1805, 0, 0.9115], ["Ag", "4i", 0.3606, 0, 0.8134], ["Ag", "4i", 0.4572, 0, 0.2752], ["In", "4i", 0.2787, 0, 0.3541], ["Sn", "2a", 0, 0, 0]], "relaxed_in": "r²SCAN", "starting_structure": "a calculated one from the Alexandria database"}, "values": {"mean_charges_e": {"Ag": -0.12, "In": 0.35, "Sn": 0.25}, "charges_of_unlike_sites_e": {"Ag1": -0.12, "Ag2": -0.13, "Ag3": -0.15, "Ag4": -0.08}, "mean_basin_volumes_Å3": {"Ag": 18.4, "In": 19.1, "Sn": 20.7}}, "ground_state": {"method": "r²SCAN", "program": "our DFT code", "energy_above_hull_meV_per_atom": 33, "magnetic_order": "none"}, "run_times": {"this_property": ["Our DFT code, r²SCAN single point with Bader charges (11 atoms, 450 k-points): 17 s on 16 vCPUs (AMD EPYC)."]}}